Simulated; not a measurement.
{"material": "amorphous Hf₄₇Al₃₃Si₂₀ oxide", "family": "amorphous high-κ oxides", "design": {"base": "Hf", "second": "Si", "second_percent": 20, "third": "Al", "third_percent": 33, "fourth": null, "fourth_percent": 0, "nitrogen": 0}, "nominal_atomic_percent": {"Al": 11.64, "Hf": 16.58, "O": 64.73, "Si": 7.05}, "method": "One cell of this glass, which learned potentials quenched from the melt and DFT then relaxed. One cell's values scatter about the glass's. Springs kept the hot anions from pairing. So fast a quench leaves more disorder than a real glass has, and the composition may really crystallise or unmix. VASP then calculated the cells in r²SCAN+rVV10 at one k-point, without spin. A cell counts as relaxed if no force is over 0.15 eV/Å. A learned potential proposes how the ions follow a strain or a field, and directions in which it slides are pinned. That can leave one cell's modulus a fifth too high. The moduli are Voigt's averages, an upper bound. Neighbours are counted within 1.32 times the cation's usual distance to its three nearest anions, and their means are over the cations. The mean bond length averages each kind of bond's median. The formation energy is from the elements' crystals and molecules, whose runs had their own cutoff and k-meshes, with no correction. The electrons' responses are plain r²SCAN's. The spectrum is of independent electrons on a finer mesh, with the empty bands raised by HSE06's shift. Tauc's line is fitted where α is 30,000 to 200,000 per cm, and no gap is given where it ends well below the cells' lowest transitions. The index is at 633 nm, from ε∞ in a finite field, with that spectrum's dispersion.", "check_against_measurements": {"summary": "Against measurements on dense films and bulk glasses of oxides and oxynitrides, this method's mean error, and its root-mean-square error in a change, were: density 1% low and 5% (45 cases); Young's modulus 18% low and 21% (29 cases); index 1% high and 3% (34 cases); dielectric constant κ 3% low and 37% (76 cases); Tauc gap 13% low and 23% (31 cases, and 1 with no value). Over amorphous materials of all sorts, they were 1% high and 2% for 50 bond lengths, and 1% high and 13% for 53 coordination numbers. No formation energy or thermal conductivity was compared.", "properties": {"density": {"bar": "met", "least_change_taken_as_resolved": "12%"}, "Young's modulus": {"bar": "missed, with an error in a change of 21% (23% among films), against a bar of 11% and 64% for predicting no change", "least_change_taken_as_resolved": "26%"}, "refractive index": {"bar": "missed, with an error in a change of 4.1% among films, against a bar of 3.5% and 19% for predicting no change", "least_change_taken_as_resolved": "7%"}, "dielectric constant κ": {"bar": "missed, with an error in a change of 37% (45% among films), against a bar of 15% and 90% for predicting no change", "least_change_taken_as_resolved": "57%"}, "Tauc gap": {"bar": "missed, with an error in a change of 23%, against a bar of 9% and 39% for predicting no change", "least_change_taken_as_resolved": "26%"}, "mean bond length": {"bar": "missed, with an error in a change of 2.7% among films, against a bar of 2% and 22% for predicting no change", "least_change_taken_as_resolved": "4%"}, "mean coordination number": {"bar": "missed, with an error in a change of 13% (15% among films), against a bar of 10% and 69% for predicting no change", "least_change_taken_as_resolved": "17%"}}}, "atoms_in_the_cell": {"Al": 12, "Hf": 17, "O": 66, "Si": 7}, "density_g_per_cm3": 6.369, "youngs_modulus_gpa": 142.521, "mean_coordination": 5.25, "mean_bond_length_angstrom": 1.937, "formation_energy_ev_per_atom": -3.416, "static_dielectric_constant": 13.213, "refractive_index": 1.872, "tauc_gap_ev": 5.862, "bulk_modulus_gpa": 107.767, "shear_modulus_gpa": 55.69, "electronic_dielectric_constant": 3.427, "hse06_gap_between_levels_at_gamma_ev": 5.644, "failures": [], "structure_from_the_learned_potential": {"cubic_cell_side_angstrom": 10.658, "positions_angstrom": {"Al": [[10.338, 6.401, 1.999], [8.991, 0.792, 9.35], [9.318, 9.39, 2.564], [7.739, 4.703, 2.702], [7.4, 7.439, 2.306], [6.421, 2.745, 4.227], [8.955, 9.602, 5.944], [0.509, 8.281, 4.313], [9.215, 3.569, 0.631], [0.969, 2.444, 2.316], [3.297, 4.53, 6.869], [6.816, 10.37, 3.773]], "Hf": [[2.663, 6.244, 10.051], [7.812, 8.228, 8.959], [4.017, 1.101, 2.498], [8.92, 6.537, 5.696], [1.426, 3.14, 9.776], [5.577, 6.12, 4.493], [1.796, 9.688, 1.3], [3.232, 1.779, 5.704], [6.104, 0.158, 7.063], [3.685, 9.382, 4.601], [4.46, 8.099, 1.406], [4.496, 2.826, 9.15], [5.292, 7.074, 7.357], [5.848, 10.363, 10.385], [1.729, 7.727, 7.114], [1.706, 5.168, 4.469], [3.791, 4.462, 2.013]], "O": [[5.629, 7.393, 2.924], [4.27, 2.875, 7.202], [1.53, 9.531, 7.921], [5.973, 9.055, 8.086], [6.714, 2.099, 5.967], [5.532, 1.063, 8.863], [9.451, 4.908, 1.916], [10.283, 10.531, 6.436], [4.181, 6.146, 0.844], [0.077, 7.364, 5.98], [3.04, 8.762, 2.734], [3.603, 5.654, 3.747], [8.362, 4.718, 10.008], [6.136, 8.459, 0.296], [9.407, 8.756, 4.446], [10.464, 2.505, 3.601], [3.544, 7.094, 8.327], [9.163, 7.702, 1.855], [0.478, 9.32, 2.767], [9.441, 2.48, 6.029], [7.893, 3.49, 7.888], [5.696, 4.233, 10.0], [4.835, 5.336, 6.408], [1.938, 8.726, 5.259], [7.52, 9.181, 2.761], [7.23, 1.372, 3.336], [1.001, 7.034, 8.909], [0.688, 6.684, 3.431], [4.393, 0.037, 6.166], [0.019, 0.94, 8.868], [2.053, 3.766, 2.885], [10.249, 4.816, 4.994], [2.275, 5.935, 6.245], [6.897, 6.68, 6.028], [2.782, 0.563, 4.145], [2.411, 3.603, 5.582], [4.131, 10.285, 0.858], [2.83, 4.444, 8.63], [7.858, 3.136, 1.75], [10.447, 3.894, 8.858], [6.594, 6.503, 9.096], [4.412, 2.709, 1.416], [0.742, 6.569, 0.595], [0.361, 9.177, 10.645], [1.788, 1.308, 6.955], [4.696, 2.236, 4.153], [9.135, 0.404, 1.947], [2.896, 1.88, 9.705], [5.132, 10.233, 3.404], [8.071, 3.702, 4.27], [7.291, 10.146, 5.484], [2.81, 8.166, 0.181], [5.938, 4.398, 3.347], [7.953, 10.051, 9.758], [0.243, 2.938, 0.769], [6.514, 0.874, 1.057], [9.263, 7.347, 9.861], [8.571, 8.38, 7.153], [7.8, 6.268, 3.708], [8.631, 1.931, 10.61], [8.082, 0.939, 7.741], [4.639, 7.892, 5.611], [1.978, 1.042, 1.768], [2.428, 4.427, 0.368], [7.028, 5.867, 1.18], [9.059, 5.715, 7.474]], "Si": [[0.135, 7.659, 10.161], [0.742, 0.239, 7.543], [7.92, 1.464, 1.659], [9.023, 4.495, 8.473], [9.621, 3.336, 4.658], [8.073, 2.297, 6.838], [6.804, 5.356, 10.294]]}}, "structure_relaxed_by_dft": {"cubic_cell_side_angstrom": 10.633, "positions_angstrom": {"Al": [[10.313, 6.385, 2.002], [8.972, 0.793, 9.339], [9.305, 9.375, 2.55], [7.717, 4.705, 2.692], [7.376, 7.436, 2.285], [6.406, 2.747, 4.214], [8.937, 9.591, 5.934], [0.517, 8.275, 4.305], [9.194, 3.568, 0.639], [0.968, 2.432, 2.312], [3.291, 4.507, 6.857], [6.808, 10.352, 3.768]], "Hf": [[2.646, 6.199, 10.029], [7.795, 8.21, 8.942], [4.017, 1.09, 2.467], [8.902, 6.537, 5.668], [1.402, 3.082, 9.729], [5.558, 6.108, 4.491], [1.801, 9.661, 1.271], [3.23, 1.777, 5.677], [6.079, 0.167, 7.054], [3.685, 9.358, 4.582], [4.447, 8.065, 1.399], [4.472, 2.81, 9.15], [5.289, 7.049, 7.351], [5.834, 10.323, 10.35], [1.746, 7.715, 7.102], [1.717, 5.163, 4.458], [3.791, 4.437, 1.999]], "O": [[5.612, 7.39, 2.925], [4.264, 2.861, 7.19], [1.552, 9.52, 7.928], [5.957, 9.037, 8.091], [6.685, 2.094, 5.952], [5.526, 1.063, 8.851], [9.431, 4.893, 1.924], [10.26, 10.512, 6.452], [4.167, 6.118, 0.839], [0.083, 7.354, 5.977], [3.036, 8.747, 2.719], [3.597, 5.654, 3.726], [8.342, 4.706, 9.99], [6.141, 8.419, 0.303], [9.392, 8.746, 4.437], [10.436, 2.493, 3.596], [3.538, 7.054, 8.315], [9.145, 7.687, 1.841], [0.487, 9.294, 2.753], [9.417, 2.481, 6.025], [7.854, 3.504, 7.864], [5.677, 4.227, 9.988], [4.826, 5.314, 6.392], [1.936, 8.729, 5.254], [7.508, 9.167, 2.752], [7.214, 1.376, 3.33], [0.996, 7.011, 8.881], [0.687, 6.68, 3.426], [4.377, 0.035, 6.145], [0.034, 0.963, 8.873], [2.055, 3.748, 2.883], [10.23, 4.815, 4.98], [2.279, 5.919, 6.235], [6.881, 6.66, 6.024], [2.776, 0.564, 4.12], [2.407, 3.596, 5.56], [4.116, 10.24, 0.845], [2.812, 4.408, 8.611], [7.817, 3.142, 1.742], [10.42, 3.88, 8.818], [6.579, 6.485, 9.076], [4.406, 2.69, 1.364], [0.74, 6.534, 0.593], [0.344, 9.147, 10.612], [1.787, 1.329, 6.944], [4.682, 2.246, 4.115], [9.12, 0.413, 1.943], [2.878, 1.828, 9.669], [5.128, 10.211, 3.388], [8.046, 3.708, 4.264], [7.275, 10.131, 5.478], [2.798, 8.131, 0.174], [5.916, 4.394, 3.328], [7.949, 10.025, 9.755], [0.241, 2.928, 0.768], [6.482, 0.863, 1.062], [9.232, 7.297, 9.834], [8.547, 8.369, 7.135], [7.78, 6.269, 3.695], [8.599, 1.933, 10.591], [8.059, 0.945, 7.741], [4.621, 7.873, 5.611], [1.979, 1.043, 1.757], [2.43, 4.379, 0.361], [7.01, 5.862, 1.186], [9.033, 5.727, 7.457]], "Si": [[0.126, 7.624, 10.133], [0.758, 0.249, 7.543], [7.896, 1.468, 1.647], [8.999, 4.5, 8.447], [9.599, 3.335, 4.652], [8.044, 2.299, 6.828], [6.787, 5.347, 10.276]]}}, "run_times": ["melt and quench on the learned potential PET-MAD-S 1.6 (with VASP's single points, to correct its pressure), 6 runs (102 atoms): 6,188 to 7,938 s each on 4 vCPUs (AMD EPYC).", "r²SCAN+rVV10 relaxation in VASP, 6 runs (102 atoms): 309 to 886 s each on 16 vCPUs (AMD EPYC).", "r²SCAN response to a field in VASP, 4 runs (102 atoms): 1,476 to 1,637 s each on 16 vCPUs (AMD EPYC).", "r²SCAN+rVV10 force constants in VASP, 4 runs (102 atoms): 481 to 550 s each on 16 vCPUs (AMD EPYC, Intel Xeon).", "r²SCAN+rVV10 elastic constants in VASP, 6 runs (102 atoms): 950 to 1,512 s each on 16 vCPUs (AMD EPYC).", "HSE06 levels in VASP, 4 runs (102 atoms): 191 to 254 s each on 16 vCPUs (AMD EPYC).", "r²SCAN optical spectrum in VASP, 4 runs (102 atoms): 358 to 960 s each on 16 vCPUs (AMD EPYC, Intel Xeon)."]}